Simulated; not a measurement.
{"formula": "SrLaRu2Ge2", "space_group": "P4mm", "property": "relaxed structure and formation energy", "method": {"name": "r²SCAN", "program": "dft", "known_error": "On alloys and other crystals with few anions or none in our tests, it missed measured formation enthalpies by 0.05 eV per atom and volumes by 1.5% on average. Its competing phases and elements may have used any of our builds. Put on one zero, their energies agreed within 0.13 meV per atom in nine of ten, but about one magnetic run in fifty ended in another state."}, "notes": ["A learned potential took the relaxation's first steps, and DFT finished it. No distortion of lower symmetry was looked for, except any that an order of spins or orbitals brings, so the crystal may be unstable against one.", "The hull is built from a list of measured and predicted phases of these elements, in the same method. Most of those were relaxed by a learned potential and then loosely by DFT, which in a few left the potential's cell as it was.", "In our tests the cohesive energies of 22 transition metals missed by 0.4 eV per atom on average, and a compound carries its elements' errors in proportion.", "The states at the Fermi level are averaged over about 0.1 eV.", "A label such as Ge1 counts that element's sites, in the structure's order.", "Our list of phases has no other structure of this formula, so none was compared."], "values": {"formation_energy_eV_per_atom": -0.628, "energy_above_hull_meV_per_atom": 28, "cohesive_energy_eV_per_atom": 4.97, "band_gap_eV": 0.0, "states_at_fermi_level_per_eV_per_atom": 0.69, "unenhanced_sommerfeld_coefficient_mJ_per_K2_per_mol_of_atoms": 1.62, "density_g_per_cm3": 6.98, "volume_Å3_per_atom": 22.76, "magnetic_order": "none", "dimensions_of_bonding": 3, "is_polar": true, "nearest_neighbours_Å": {"Ru–Ge": 2.5, "La–Ru": 3.03, "Sr–Ru": 3.2}, "neighbours": {"Sr": "4 Ru at 3.20 Å, 6 Ge (4 at 3.27, 1 at 3.57 and 1 at 3.62 Å) and 4 La at 4.13 Å", "La": "4 Ru at 3.03 Å, 6 Ge (4 at 3.20, 1 at 3.35 and 1 at 3.84 Å) and 4 Sr at 4.13 Å", "Ru": "4 Ge (2 at 2.50 and 2 at 2.51 Å), 2 La at 3.03 Å, 4 Ru at 3.08 Å and 2 Sr at 3.20 Å", "Ge1": "4 Ru at 2.50 Å, 4 La at 3.20 Å and 2 Sr at 3.57 and 3.62 Å", "Ge2": "4 Ru at 2.51 Å, 4 Sr at 3.27 Å and 2 La at 3.35 and 3.84 Å"}, "shortest_distances_of_other_pairs_Å": {"Ge–Ge": 3.95}, "lowest_mixture_of_other_formulas": [{"formula": "LaRu2Ge2", "space_group": "I4/mmm", "share_of_atoms": 0.417, "formation_energy_eV_per_atom": -0.738, "structure_is_from": "the Materials Project"}, {"formula": "Sr2Ge", "space_group": "Pnma", "share_of_atoms": 0.25, "formation_energy_eV_per_atom": -0.649, "structure_is_from": "the Materials Project"}, {"formula": "LaRuGe", "space_group": "P4/nmm", "share_of_atoms": 0.25, "formation_energy_eV_per_atom": -0.743, "structure_is_from": "the Materials Project"}, {"formula": "Ru", "share_of_atoms": 0.083}], "energy_above_that_mixture_meV_per_atom": 28}, "structure": {"cell": {"a": 4.358, "c": 7.191}, "sites": [["Sr", "1a", 0, 0, 0], ["La", "1b", 0.5, 0.5, 0.3821], ["Ru", "2c", 0.5, 0, 0.6739], ["Ge", "1a", 0, 0, 0.5034], ["Ge", "1b", 0.5, 0.5, 0.8476]], "relaxed_in": "r²SCAN", "before_relaxation": {"source": "a calculated one from the Open Quantum Materials Database", "space_group": "P4mm", "cell": {"a": 4.378, "c": 7.11}, "sites": [["Sr", "1a", 0, 0, 0], ["La", "1b", 0.5, 0.5, 0.3731], ["Ru", "2c", 0.5, 0, 0.6697], ["Ge", "1a", 0, 0, 0.4937], ["Ge", "1b", 0.5, 0.5, 0.8489]]}}, "notes_on_the_results": {"notes": ["The formation energy is relative to fcc Sr (ferromagnetic in r²SCAN, unlike the real metal; the moments lower that metal by about 8 meV per Sr atom), double hcp La, hcp Ru and diamond Ge.", "No lower state came from starting with parallel or opposed spins."]}, "run_times": {"relaxation_and_ground_state": ["The learned potential PET-MAD, first guess at the structure, which DFT may not use (6 atoms): 12 s on 4 vCPUs (Intel Xeon).", "r²SCAN single point, 10 runs: from 10 s (6 atoms, 256 k-points, light settings) to 27 s (12 atoms, 128 k-points, spin-polarised, light settings) on 4 vCPUs (AMD EPYC), summing to 3.3 min.", "r²SCAN single point (12 atoms, 128 k-points, spin-polarised, light settings): 11 s on 16 vCPUs (AMD EPYC).", "r²SCAN relaxation (6 atoms, 294 k-points, 6 steps): 24 s on 4 vCPUs (AMD EPYC).", "r²SCAN single point with band energies (6 atoms, 384 k-points, bands at 165 k-points): 22 s on 4 vCPUs (AMD EPYC).", "Together these used 20 vCPU-minutes."]}}